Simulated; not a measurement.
{"formula": "MoPd5Pt2", "space_group": "Pbam", "property": "optical response and colour of a metal", "method": {"name": "r²SCAN", "program": "dft", "known_error": "In our tests on 21 metals, its reflectance near 633 nm missed the measured one by 4 percentage points in the median, but by 19 to 28 in copper, TiN and AuAl₂, and in an earlier test by 38 in VN."}, "notes": ["The spectrum is that of independent particles, without local fields or spin–orbit coupling. The free electrons' damping isn't calculated, but taken as 0.1 eV. The transitions between bands are smeared by 0.1 eV, and their lifetimes, which would smooth peaks and dips, are left out.", "A reflectance is a flat surface's at normal incidence, and the colour is that of its mirror reflection in daylight. They and ε are means over polarisations. The film is free-standing and has that mean ε, and the sunlight is AM1.5G. The sphere is far smaller than the wavelength, and a value for a range is a mean over photon energy.", "The lowest plasmon is taken as the first energy at which ε₁ rises through zero with an ε₂ under 2, or under 5 if that zero is sharp."], "structure": {"cell": {"a": 5.558, "b": 11.063, "c": 3.891}, "sites": [["Mo", "2a", 0, 0, 0], ["Pd", "2c", 0, 0.5, 0], ["Pd", "4g", 0.003, 0.2451, 0], ["Pd", "4h", 0.2482, 0.6245, 0.5], ["Pt", "4h", 0.2412, 0.8807, 0.5]], "relaxed_in": "r²SCAN", "starting_structure": "a calculated one from the Alexandria database"}, "values": {"unscreened_plasma_energy_of_free_electrons_eV": 3.49, "least_unscreened_plasma_energy_over_polarisations_eV": 2.87, "polarisation_of_plasmon_and_onset": "along a", "lowest_plasmon_eV": null, "interband_onset_eV": null, "reflectance_percent": {"450 nm": 70, "550 nm": 73, "633 nm": 74, "650 nm": 75}, "permittivity_at_633_nm": {"ε1": -22, "ε2": 36}, "interband_ε2": {"0.5 eV": 112, "0.75 eV": 95, "1 eV": 94, "1.25 eV": 74, "1.5 eV": 64, "2 eV": 35, "3 eV": 16, "5 eV": 5.0}, "plasmonic_quality_−ε1/ε2_at_633_nm": 0.6, "colour_CIELAB": {"L*": 89, "a*": 0, "b*": 2, "C*": 2}, "sunlight_absorbed_by_an_opaque_piece_percent": 26, "daylight_through_a_10_nm_film_percent": 11, "width_of_hyperbolic_range_eV": 0.0, "absorption_of_a_small_sphere_in_water_um2_per_um3": {"400 to 700 nm": 8.9, "700 to 1350 nm": 2.0}, "mean_interband_ε2_from_800_to_2500_nm": 86}, "ground_state": {"method": "r²SCAN", "program": "dft", "energy_above_hull_meV_per_atom": 13, "magnetic_order": "none"}, "notes_on_the_results": {"notes": ["The free electrons' plasma energy is 3.49 eV (4.1 along a, 2.9 along b and 3.4 along c). The plasmon is given for light polarised along a, where the crystal conducts best. That polarisation's ε₁ first rises through zero at 0.53 eV, but with an ε₂ of 121 that is too damped to count as a plasmon. That polarisation has no plasmon up to 24 eV.", "For light polarised along a, the ε₂ of the transitions between bands is already over 1 at 0.3 eV, the lowest energy that is looked at, so no onset is given.", "At 633 nm, depending on the polarisation, it reflects 74% along a, 76% along b and 73% along c, a contrast of 4 points by the unrounded values.", "The absorption of a small sphere of it in water has no strong, clear peak between 0.5 and 5 eV, but rises to 107 μm² per μm³ by 5 eV. The sphere's plasmon needs ε₁ near −3.5 and a small ε₂.", "From 0.3 eV, the lowest energy that is looked at, to 0.52 eV, ε₁ is negative for one polarisation and positive for another, and that is the widest of several such stretches. But to count as hyperbolic it has to be larger in size than ε₂ in both, and no such range is 0.05 eV wide. Within that stretch it comes nearest at 0.32 eV, where ε is −75 + 180i along a, 17 + 204i along b and −41 + 178i along c."]}, "run_times": {"this_property": ["r²SCAN single point with independent-particle optics (16 atoms, 252 k-points, 126-point k-mesh for the optics, 295 bands, k·p interpolation between the k-points): 7.8 min on 4 vCPUs (Intel Xeon)."]}}